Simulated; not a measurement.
{"formula": "NaPuVCl6", "space_group": "P-31c", "property": "relaxed structure and formation energy", "method": {"name": "r²SCAN+U+rVV10 (U = 1 eV on V)", "program": "dft", "known_error": "On oxides and halides with a U in our tests, it missed measured formation enthalpies by 0.03 eV per atom and volumes by 2% on average."}, "notes": ["A learned potential took the relaxation's first steps, and DFT finished it. No distortion of lower symmetry was looked for, except any that an order of spins or orbitals brings, so the crystal may be unstable against one.", "The values with spin–orbit coupling rest on a further run, with no atom moved and the spins started along c. All the others leave it out. With Pa to Cm we haven't tested the coupling's effect on the formation energy against measurement, and it can differ much between functionals and between programs.", "The hull is built from a list of measured and predicted phases of these elements, in the same method. Most of those were relaxed by a learned potential and then loosely by DFT, which in a few left the potential's cell as it was.", "The energies of the metals with a U, and of O₂, F₂ and Cl₂, each have a shift that is fitted to measured formation enthalpies.", "The density takes Pu's mass number as 244.", "Our list of phases has no other structure of this formula, so none was compared.", "A partly filled 5f shell has several states in r²SCAN, and a calculation can end in one that is up to 0.1 eV per atom above the lowest, with another gap and another ranking of the magnetic orders.", "The moments on plutonium are the spins alone, without the orbital moment, which opposes the spin and is usually as large or larger. The real moments on plutonium, and their order, may be quite different, or they may vanish. With five 5f electrons plutonium's real moment is about 1 μB at most, and with six it is zero, so a larger spin here doesn't mean a larger real moment.", "Plutonium has no stable isotope, so this crystal is radioactive.", "With spin–orbit coupling a gap in r²SCAN+U+rVV10 is usually too narrow, so it needn't be nearer the real one than the gap without.", "r²SCAN+U+rVV10 can choose the wrong magnetic order, or give one to a crystal that really has none."], "caution": "Some of these results are doubtful; see the notes after them.", "structure": {"cell": {"a": 6.651, "c": 11.989}, "sites": [["Na", "2b", 0, 0, 0], ["Pu", "2c", "1/3", "2/3", 0.25], ["V", "2d", "2/3", "1/3", 0.25], ["Cl", "12i", 0.0266, 0.3618, 0.6289]], "relaxed_in": "r²SCAN+U+rVV10 (U = 1 eV on V)", "before_relaxation": {"source": "a calculated one from the Alexandria database", "space_group": "P-31c", "cell": {"a": 6.643, "c": 12.637}, "sites": [["Na", "2b", 0, 0, 0], ["Pu", "2c", "1/3", "2/3", 0.25], ["V", "2d", "2/3", "1/3", 0.25], ["Cl", "12i", 0.0326, 0.3684, 0.6336]]}}, "values": {"formation_energy_eV_per_atom": -2.048, "energy_above_hull_meV_per_atom": 38, "band_gap_eV": 1.04, "gap_is_direct": false, "least_direct_gap_eV": 1.12, "density_g_per_cm3": 3.84, "volume_Å3_per_atom": 25.51, "magnetic_order": "ferrimagnetic", "kind_of_order_is_decided_in_this_method": false, "net_moment_μB_per_formula_unit": 3.0, "formation_energy_with_spin_orbit_eV_per_atom": -2.036, "band_gap_with_spin_orbit_eV": 0.91, "dimensions_of_bonding": 3, "is_polar": false, "nearest_neighbours_Å": {"V–Cl": 2.5, "Pu–Cl": 2.72, "Na–Cl": 2.79}, "neighbours": {"Na": "6 Cl at 2.79 Å [NaCl₆ octahedron]", "Pu": "6 Cl at 2.72 Å [PuCl₆ octahedron, angles 81 to 94°]", "V": "6 Cl at 2.50 Å [VCl₆ octahedron]", "Cl": "1 V at 2.50 Å, 1 Pu at 2.72 Å and 1 Na at 2.79 Å"}, "shortest_distances_of_other_pairs_Å": {"Pu–V": 3.84}, "lowest_mixture_of_other_formulas": [{"formula": "PuCl3", "space_group": "P6_3/m", "share_of_atoms": 0.444, "formation_energy_eV_per_atom": -2.43, "structure_is_from": "the Materials Project"}, {"formula": "VCl2", "space_group": "P-3m1", "share_of_atoms": 0.333, "formation_energy_eV_per_atom": -1.623, "structure_is_from": "the Materials Project"}, {"formula": "NaCl", "space_group": "Fm-3m", "share_of_atoms": 0.222, "formation_energy_eV_per_atom": -2.091, "structure_is_from": "the Materials Project"}], "energy_above_that_mixture_meV_per_atom": 38}, "notes_on_the_results": {"notes": ["The lowest orders lie so close that the rougher and the final runs rank them differently, so the kind of order isn't decided.", "Through its 6 Cl, Na shares corners with 6 Pu and 6 V. Through its 6 Cl, Pu shares edges with 3 V, and corners with 6 Na. Through its 6 Cl, V shares edges with 3 Pu, and corners with 6 Na.", "The formation energy is relative to bcc Na, distorted δ-Pu (not its usual form, antiferromagnetic in r²SCAN+rVV10, unlike the real metal), V's fitted energy and Cl₂'s fitted energy.", "A distortion to a lower symmetry strains the crystal by up to 0.4% and shifts atoms by up to 0.01 Å, which is averaged out in the structure that is given. Before that averaging, Pu has 6 Cl (4 at 2.72 and 2 at 2.75 Å).", "Occupations of the d shells' natural orbitals, out of 1 for each spin, with U = 1 eV on V: V, majority 0.98 × 3, 0.16 × 2 and minority 0.13 × 2, 0.03 × 3.", "The band gap runs from the top of the valence bands at M in the majority spin to the bottom of the conduction bands at L in the other. At their nearest, the two edges' k-points lie 0.26 Å⁻¹ apart. The least direct gap within one spin lies at L. r²SCAN puts the filled 5f levels of plutonium too high and the empty ones too low, so the real gap may be much wider than r²SCAN's, as it was by 1.5 to 2 eV in our tests of three dioxides."]}, "run_times": {"relaxation_and_ground_state": ["The learned potential PET-OMat, first guess at the structure, which DFT may not use (18 atoms): 7 s on 4 vCPUs (Intel Xeon).", "r²SCAN+U+rVV10 single point (18 atoms, 32 k-points, spin-polarised): 97 s on 4 vCPUs (Intel Xeon).", "r²SCAN+U+rVV10 single point, 23 runs (spin-polarised): from 22 s (18 atoms, 48 k-points, light settings) to 14 min (36 atoms, 48 k-points, light settings) on 16 vCPUs (Intel Xeon), summing to 69 min.", "r²SCAN+U+rVV10 single point (36 atoms, 48 k-points, spin-polarised, light settings): 15 min on 32 vCPUs (Intel Xeon).", "r²SCAN+U+rVV10 relaxation, 5 runs (spin-polarised): from 2.1 min (18 atoms, 48 k-points, 6 steps) to 71 min (36 atoms, 54 k-points, 5 steps) on 16 vCPUs (Intel Xeon), summing to 2.3 h.", "r²SCAN+U+rVV10 single point with band energies, 3 runs (18 atoms, spin-polarised): from 4.7 min (18 k-points, bands at 14 k-points) to 10 min (108 k-points, bands at 87 k-points) on 16 vCPUs, summing to 21 min.", "r²SCAN+U+rVV10+SOC single point with band energies (18 atoms, 18 k-points, bands at 14 k-points): 10 min on 16 vCPUs (Intel Xeon).", "r²SCAN+U+rVV10+SOC single point with band energies (18 atoms, 18 k-points, with a search for the band edges over many further k-points): 58 min on 32 vCPUs (Intel Xeon).", "Together these used 103 vCPU-hours."]}}